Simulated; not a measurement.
{"formula": "C2H7BaO8P", "space_group": "P2_1/c", "property": "electric field gradients and quadrupole couplings", "method": {"name": "r²SCAN+rVV10", "program": "dft", "known_error": "In our tests on 74 crystals, 83 quadrupole couplings of various elements lay typically 10% from the measured ones, and within 25% four times in five, though small ones can be far off."}, "notes": ["The gradients are for atoms at rest. Vzz is the tensor's principal value of largest size. A coupling is the size of eQVzz/h, for the isotope's tabulated quadrupole moment Q (Stone, IAEA, INDC(NDS)-0833, 2021). A site's number counts its element's sites in the structure's order.", "Our tests had no ²H. Where water or a CH₃, NH₃ or NH₄ group turns, a measured coupling is an average, and can be far smaller.", "The remaining notes are on the crystal's structure and ground state.", "The gap in r²SCAN+rVV10 is typically 20 to 30% too narrow, by our tests."], "caution": "Some of these results are doubtful; see the notes after them.", "structure": {"cell": {"a": 6.18, "b": 11.793, "c": 12.17, "beta": 119.32}, "sites": [["Ba", "4e", 0.1377, 0.0775, 0.1914], ["H", "4e", 0.058, 0.6568, 0.7805], ["H", "4e", 0.2523, 0.5765, 0.1697], ["H", "4e", 0.2419, 0.1331, 0.5119], ["H", "4e", 0.3601, 0.6386, 0.5959], ["H", "4e", 0.3413, 0.6383, 0.2939], ["H", "4e", 0.4349, 0.0486, 0.8129], ["H", "4e", 0.4807, 0.1897, 0.7166], ["C", "4e", 0.204, 0.2007, 0.9331], ["C", "4e", 0.3557, 0.2101, 0.5324], ["P", "4e", 0.3604, 0.6749, 0.9763], ["O", "4e", 0.1298, 0.2304, 0.82], ["O", "4e", 0.1654, 0.1061, 0.9667], ["O", "4e", 0.1911, 0.6067, 0.8512], ["O", "4e", 0.2394, 0.573, 0.247], ["O", "4e", 0.2345, 0.7128, 0.4684], ["O", "4e", 0.4228, 0.2466, 0.1537], ["O", "4e", 0.4258, 0.5959, 0.6767], ["O", "4e", 0.426, 0.6008, 0.0887]], "relaxed_in": "r²SCAN+rVV10", "starting_structure": "a measured one from the Crystallography Open Database"}, "values": {"sites": {"Ba": {"Vzz_1e21_V_per_m2": -5.1, "asymmetry": 0.7, "isotope": "137Ba", "quadrupole_coupling_size_MHz": 29.1, "highest_NQR_line_MHz": 15.7}, "H1": {"Vzz_1e21_V_per_m2": 1.78, "asymmetry": 0.21, "isotope": "2H", "quadrupole_coupling_size_MHz": 0.123, "highest_NQR_line_MHz": 0.099}, "H2": {"Vzz_1e21_V_per_m2": 3.41, "asymmetry": 0.1, "isotope": "2H", "quadrupole_coupling_size_MHz": 0.236, "highest_NQR_line_MHz": 0.183}, "H3": {"Vzz_1e21_V_per_m2": 2.6, "asymmetry": 0.1, "isotope": "2H", "quadrupole_coupling_size_MHz": 0.18, "highest_NQR_line_MHz": 0.139}, "H4": {"Vzz_1e21_V_per_m2": 2.77, "asymmetry": 0.09, "isotope": "2H", "quadrupole_coupling_size_MHz": 0.191, "highest_NQR_line_MHz": 0.148}, "H5": {"Vzz_1e21_V_per_m2": 3.42, "asymmetry": 0.11, "isotope": "2H", "quadrupole_coupling_size_MHz": 0.236, "highest_NQR_line_MHz": 0.184}, "H6": {"Vzz_1e21_V_per_m2": 3.43, "asymmetry": 0.09, "isotope": "2H", "quadrupole_coupling_size_MHz": 0.237, "highest_NQR_line_MHz": 0.183}, "H7": {"Vzz_1e21_V_per_m2": 2.42, "asymmetry": 0.2, "isotope": "2H", "quadrupole_coupling_size_MHz": 0.167, "highest_NQR_line_MHz": 0.134}, "C1": {"Vzz_1e21_V_per_m2": 3.8, "asymmetry": 0.3}, "C2": {"Vzz_1e21_V_per_m2": 3.53, "asymmetry": 0.11}, "P": {"Vzz_1e21_V_per_m2": 3.7, "asymmetry": 0.67}, "O1": {"Vzz_1e21_V_per_m2": -10.5, "asymmetry": 0.97, "Vzz_axis": "at 86° to its shortest bond (to C)", "isotope": "17O", "quadrupole_coupling_size_MHz": 6.5, "highest_NQR_line_MHz": 1.73}, "O2": {"Vzz_1e21_V_per_m2": -12.9, "asymmetry": 0.5, "Vzz_axis": "at 89° to its shortest bond (to C)", "isotope": "17O", "quadrupole_coupling_size_MHz": 7.96, "highest_NQR_line_MHz": 2.28}, "O3": {"Vzz_1e21_V_per_m2": 10.5, "asymmetry": 0.69, "Vzz_axis": "at 38° to the line to its nearest atom, an H", "isotope": "17O", "quadrupole_coupling_size_MHz": 6.5, "highest_NQR_line_MHz": 1.81}, "O4": {"Vzz_1e21_V_per_m2": -12.8, "asymmetry": 0.82, "Vzz_axis": "at 88° to the line to its nearest atom, an H", "isotope": "17O", "quadrupole_coupling_size_MHz": 7.94, "highest_NQR_line_MHz": 2.16}, "O5": {"Vzz_1e21_V_per_m2": 7.46, "asymmetry": 0.14, "Vzz_axis": "towards a neighbouring P", "isotope": "17O", "quadrupole_coupling_size_MHz": 4.62, "highest_NQR_line_MHz": 1.38}, "O6": {"Vzz_1e21_V_per_m2": 15.5, "asymmetry": 0.88, "Vzz_axis": "at 54° to the line to its nearest atom, an H", "isotope": "17O", "quadrupole_coupling_size_MHz": 9.57, "highest_NQR_line_MHz": 2.58}, "O7": {"Vzz_1e21_V_per_m2": -11.3, "asymmetry": 0.93, "Vzz_axis": "at 87° to the line to its nearest atom, an H", "isotope": "17O", "quadrupole_coupling_size_MHz": 7.0, "highest_NQR_line_MHz": 1.87}, "O8": {"Vzz_1e21_V_per_m2": 7.49, "asymmetry": 0.2, "Vzz_axis": "towards a neighbouring P", "isotope": "17O", "quadrupole_coupling_size_MHz": 4.63, "highest_NQR_line_MHz": 1.38}}}, "ground_state": {"method": "r²SCAN+rVV10", "program": "dft", "energy_above_hull_meV_per_atom": 95, "magnetic_order": "none"}, "notes_on_the_results": {"notes": ["By Löwdin's projections, O2's p orbital along the axis of Vzz holds 1.81 electrons, and the two across it 1.50 each on average; O4's p orbital along the axis of Vzz holds 1.89 electrons, and the two across it 1.57 each on average; O6's p orbital along the axis of Vzz holds 1.34 electrons, and the two across it 1.77 each on average. These counts move charge from anions to cations, so they compare only between sites with like neighbours, and to about 0.03 electron. In our tests such counts followed large changes of a gradient, but not always those of about 10%.", "Where the asymmetry is near 1, Vzz's sign and axis say little."]}, "run_times": {"this_property": ["r²SCAN+rVV10 single point with electric field gradients (76 atoms, 54 k-points): 36 s on 16 vCPUs (AMD EPYC).", "r²SCAN+rVV10 single point (76 atoms, 54 k-points): 60 s on 16 vCPUs (AMD EPYC).", "Together these used 26 vCPU-minutes."]}}